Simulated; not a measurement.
{"formula": "Ti5CuBi3", "space_group": "P6_3/mcm", "property": "plasma frequency and Fermi velocity", "method": {"name": "r²SCAN", "program": "The DFT code and BoltzTraP2 26.3.1", "known_error": "In our tests on 28 metals, its plasma frequencies missed the measured ones by 13% in the median and were mostly too high, most of all in the magnets Fe and FeSn, at 1.7 and 2.6 times the measured."}, "notes": ["BoltzTraP2 interpolated the bands from 2400 irreducible k-points. The sums over the Fermi surface are at 300 K, without spin–orbit coupling. The plasma frequency is Drude's, unscreened. All electrons are taken to have one mean free path λ, which isn't calculated. Correlations that make electrons heavier are left out."], "structure": {"cell": {"a": 8.339, "c": 5.584}, "sites": [["Ti", "4d", "1/3", "2/3", 0], ["Ti", "6g", 0.2623, 0, 0.25], ["Cu", "2b", 0, 0, 0], ["Bi", "6g", 0.6171, 0, 0.25]], "relaxed_in": "r²SCAN", "starting_structure": "a calculated one from the Materials Project"}, "values": {"plasma_frequency_eV": 2.49, "rms_fermi_velocity_1e5_m_per_s": 2.92, "resistivity_times_mean_free_path_1e-16_ohm_m2": 23.8, "lowest_plasma_frequency_eV": 2.14, "highest_plasma_frequency_eV": 3.08, "resistivity_times_mean_free_path_along_best_axis_1e-16_ohm_m2": 15.6, "resistivity_times_mean_free_path_along_worst_axis_1e-16_ohm_m2": 32.2}, "ground_state": {"method": "r²SCAN", "program": "dft", "energy_above_hull_meV_per_atom": 16, "magnetic_order": "none"}, "notes_on_the_results": {"notes": ["The plasma frequency is 2.14 eV in the ab plane and 3.08 along c, with a root mean square of 2.49. On their own k-mesh, these sums have 0.52 states per eV and atom at the Fermi level.", "The resistivity times λ is 32.2 × 10⁻¹⁶ Ω m² in the ab plane and 15.6 along c, with a harmonic mean of 23.8."]}, "run_times": {"this_property": ["r²SCAN single point with band energies, 13 runs (18 atoms, 175 k-points): from 9 s (bands at 35 k-points) to 3.0 min (bands at 800 k-points) on 16 vCPUs, summing to 12 min.", "BoltzTraP2, band interpolation and Boltzmann transport, 6 runs (18 atoms, 10 bands): from 4 s (35 irreducible k-points) to 66 s (2,400 irreducible k-points) on 4 vCPUs (AMD EPYC), summing to 97 s.", "Together these used 3.3 vCPU-hours."]}}